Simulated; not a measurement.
{"fragment": "SiH3SiH2SiH2", "formula": "Si3H7", "covered_by": "O*, 16 in the cell, or 12.9 a nm²", "face": "tetragonal WSi₂(112)", "about": "Part of a network of reactions for the thermal atomic layer deposition of WSi2 on itself. The slab was cut from the crystal at rev-vdW-DF2's lattice (a = 3.226, c = 7.858 Å), and is 8.4 Å thick, with its lowest 57% of atoms held and Si outermost. In rev-vdW-DF2 it had the lowest surface energy of 19 endings of 9 low-index faces that aren't polar, each in its smallest cell, at chemical potentials midway between those of the film's equilibria with its two neighbouring solids. In rev-vdW-DF2's tests of this slab with Cl, CO and an adatom, a finer k-mesh than the energies' moved an energy of adsorption by up to 0.005 eV (0.3%), a wider cell (where the site was the same) by 0.04 eV (2.4%), and more held layers by 0.09 eV (5.5%), where the percentages are of those energies' mean size. Its outer atoms shift off their symmetric places, in patterns that lie within 0.02 eV a cell of one another. The film is taken to be this form of the crystal, though it may grow in another, or be amorphous.", "method": "Plane-wave PAW DFT in our DFT code. rev-vdW-DF2 made the structures and vibrations, from starts that learned potentials proposed, and r²SCAN+rVV10, optB88-vdW and RPBE are single points on those structures. optB88-vdW is close kin to rev-vdW-DF2, so their agreement shows little. RPBE has no dispersion, so it binds large fragments too weakly, to the slab and to each other. A star marks what is adsorbed. Energies are electronic, with no zero-point energy unless they say so. PET-MAD ran with D3 dispersion. The slab is W24Si60, with its lowest 48 atoms held, in a cell of 1.24 nm² by 27.5 Å, with a dipole correction. Its k-mesh is 2×2 shifted for structures and 3×3 for energies, which are extrapolated from a Gaussian smearing of 0.2 eV. Each energy had a search for lower electronic states. rev-vdW-DF2's also tested for a magnet, and the other methods have spin only where it found one. In a bond or a structure the slab's atoms are marked (s) and the layer's (l), and z is from the slab's highest atom under the layer alone. Atoms count as bonded within 1.22 times the sum of their covalent radii plus 0.1 Å, and hollows of different stacking aren't told apart. Wavenumbers are with the slab held still, so by the reduced mass the stretch of a bond to one of its atoms is too low, by up to about half where that atom is much the lighter. The layer is held still too, so the stretch of a heavy atom's bond to one of its light atoms can be several times too low. The layer's copies are spectators, and whatever the equation names is added to them. Every structure has that same count, which stay whole on the slab but are arranged anew, and its energy is taken against the layer alone, as its own search arranged it, which needn't be the lowest way. What is added can squeeze the spectators into the rest of a small cell, which can cost more than on a wide face at this coverage. Only a metal atom that is added, bare or in a complex, may bond to spectators, and not if one of its ligands is their like. Any other bond to one counts as another species, and so as another step. Whether such a layer would form, or last at a process's temperature, isn't tested here.", "the_layer_alone_in_rev-vdW-DF2": {"copies_by_their_bonds": {"O to 2 Si": 12, "O to 2 Si and 1 W": 3, "O to 1 Si and 1 W": 1}, "copies_under_a_slab_atom": 3, "it_rebuilds_the_face": "It moves atoms of the slab by up to about 1.7 Å."}, "known_errors": ["Against 9 binding energies of H, O and small molecules on Ru, Rh and Ir, derived from measurements, the mean absolute error was 0.33 eV (29% of the mean size) in rev-vdW-DF2, 0.49 (43%) in r²SCAN+rVV10, 0.33 (29%) in optB88-vdW and 0.29 (25%) in RPBE. In rev-vdW-DF2, all of them were too strong. RPBE's error is mostly that of NH₃ and two alkanes, which it binds too weakly or not at all. In rev-vdW-DF2, 7 differences between them of over 0.2 eV (0.61 on average) were 25% off, and 100% had the right sign. So rev-vdW-DF2 missed our pass mark (0.2 eV and 25%, with differences under 50% off and 85% right in sign). Trends between faces are barely tested. No measured case had a halogen, a precursor or a large ligand, or was on Mo or a compound.", "That check is of clean faces. Among spectators only two values were checked, water's binding among O on Ru and CO's barrier to burning among O on Rh (with 0.44 of a layer, against the measured 0.5), and the mean absolute error was 0.18 eV (20% of the mean size) in rev-vdW-DF2, 0.33 (37%) in r²SCAN+rVV10, 0.18 (21%) in optB88-vdW and 0.27 (30%) in RPBE. These are too few for a pass.", "A lower arrangement may exist. A fragment that is no step's reactant has seldom had such a start.", "Of 161 random states and tops on covered faces, a search twice as long from another seed found one lower by over 0.1 eV for 29 (18%), by 1.12 eV at most, and only a higher one for 25. It found one for 1 of the 2 that had none.", "In 14 random cases with no spin in the narrower cells, VASP's r²SCAN+rVV10 gave the saddles' heights over their two ends within 0.008 eV of this program's on average (1.0% of their mean size), and 0.04 eV at worst."], "search": "The learned potential PET-MAD relaxed 124 starts, and then 64 changes to the lowest. Some were set aside, as it bonded to a spectator (30 starts); one of the slab's atoms left its site (8 starts); it broke up (6 starts); two spectators came within bonding distance (1 start). Another learned potential relaxed the lowest again. DFT relaxed 4 of the proposed structures.", "reaction": "3 SiH4(g) → SiH3SiH2SiH2* + 2.5 H2(g)", "its_energy_eV": {"covered": {"rev-vdW-DF2": -0.5, "r²SCAN+rVV10": -0.44, "optB88-vdW": -0.68, "RPBE": 0.81, "range": "1.49 eV, 245% of their mean size (0.24 eV without RPBE)", "signs": "differ, but only by RPBE's"}, "clean": {"rev-vdW-DF2": -1.07, "r²SCAN+rVV10": -1.11, "optB88-vdW": -1.1, "RPBE": -0.23}}, "rise_from_the_clean_face_eV": {"rev-vdW-DF2": 0.57, "r²SCAN+rVV10": 0.67, "optB88-vdW": 0.41, "RPBE": 1.04, "range": "0.63 eV, 94% of their mean size (0.26 eV without RPBE)", "signs": "agree"}, "in_rev-vdW-DF2": {"bonded": "Si to 1 Si; H to 1 Si", "bonded_on_the_clean_face": "Si to 1 Si", "bonds_to_the_slab_Å": {"Si1–Si(s)": [2.42], "H9–Si(s)": [1.9]}, "own_bonds_Å": {"Si1–H2": 1.5, "Si1–H3": 1.57, "Si1–Si4": 2.36, "Si4–H5": 1.49, "Si4–H6": 1.5, "Si4–Si7": 2.35, "Si7–H8": 1.49, "Si7–H9": 1.55, "Si7–H10": 1.49}, "bader_charge_e": -0.02, "bader_charges_e": {"Si1": 1.1, "Si4": 1.43, "Si7": 1.82}, "work_function_eV": {"the_layer_alone": 5.9, "with_it": 5.27}, "wavenumbers_cm-1": "53 80 89 123 156 216 245 297 380 412 454 480 497 557 639 652 666 721 864 886 908 946 991 1668 1824 2117 2128 2159 2168 2187", "to_the_nearest_spectators_Å": ["Si4–O(l) 3.07", "Si1–O(l) 3.12", "Si1–O(l) 3.19"], "structure_Å": "Si1 0.00 0.00 1.93; H2 -0.16 -1.20 2.81; H3 1.41 -0.26 1.28; Si4 0.33 1.89 3.31; H5 -0.85 2.81 3.29; H6 0.49 1.37 4.70; Si7 2.30 3.09 2.85; H8 3.54 2.39 3.31; H9 2.52 3.24 1.33; H10 2.26 4.50 3.34; Si(s) -1.56 0.01 0.08; Si(s) 1.51 3.29 -0.28; O(l) 0.13 3.47 0.68; O(l) 0.68 -2.73 0.58; O(l) 1.56 1.57 -0.36"}, "notes_on_the_results": {"doubts": ["SiH3SiH2SiH2*, with the layer, moves an atom of the slab by about 1.69 Å, so it doesn't simply lie on the face as that was cut."]}, "run_times": ["a search for a fragment's layers with the learned potential PET-MAD (113 atoms): 4,256 s on 16 vCPUs (AMD EPYC).", "anneals by molecular dynamics, and relaxations with a learned potential, and not DFT (100 atoms): 118 s on one shared H100.", "relaxations with a learned potential, and not DFT, 2 runs (100 to 110 atoms): 1 to 2 s each on one shared H100.", "rev-vdW-DF2 relaxation of a slab in our DFT code, 7 runs (100 to 110 atoms): 81 to 279 s each on 16 vCPUs (AMD EPYC, Intel Xeon).", "rev-vdW-DF2 single point on a slab in our DFT code, with a search for lower electronic states, 4 runs (100 to 110 atoms): 39 to 299 s each on 16 vCPUs (AMD EPYC, Intel Xeon).", "a search for a fragment's poses with the learned potential PET-MAD (94 atoms): 412 s on 16 vCPUs (AMD EPYC).", "a search for a fragment's poses among spectators with the learned potential PET-MAD (110 atoms): 1,639 s on 16 vCPUs (Intel Xeon).", "r²SCAN+rVV10 single point on a slab in our DFT code, with a search for lower electronic states, 2 runs (100 to 110 atoms): 160 to 161 s each on 16 vCPUs (AMD EPYC).", "optB88-vdW single point on a slab in our DFT code, with a search for lower electronic states, 2 runs (100 to 110 atoms): 45 to 50 s each on 16 vCPUs (AMD EPYC).", "RPBE single point on a slab in our DFT code, with a search for lower electronic states, 2 runs (100 to 110 atoms): 76 to 95 s each on 16 vCPUs (Intel Xeon).", "rev-vdW-DF2 force constants of an adsorbate by finite differences in our DFT code, 2 runs (110 atoms): 307 to 661 s each on 16 vCPUs (AMD EPYC, Intel Xeon)."]}